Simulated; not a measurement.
{"material": "amorphous Sb₆₀Se₃₀Te₁₀", "nominal_atomic_percent": {"Sb": 60.0, "Se": 30.0, "Te": 10.0}, "how_its_cells_were_made": "A learned potential (a NEP) cooled 6 melts of about 100 atoms (starting temperature 1200 K) at 0.7 to 2.1 K/ps, under 0.3 GPa, and another, PET-MAD, annealed them. VASP, in r²SCAN+rVV10 without spin, then relaxed each glass's atoms and volume at 0 K. The melts were cooled under a load, which was chosen to bring six trial glasses near their measured densities. So fast a quench leaves more disorder than a real glass has, and the composition may really crystallise or unmix.", "cell": "Number 2 of 5. One cell's values scatter about the glass's.", "atoms_in_the_cell": {"Sb": 60, "Se": 30, "Te": 10}, "structure": {"method": "A learned potential's quench, last relaxed in r²SCAN+rVV10 by our DFT code.", "cubic_cell_side_angstrom": 14.621, "positions_angstrom": {"Sb": [[5.28, 7.79, 3.12], [3.62, 12.27, 9.8], [8.29, 3.32, 0.91], [11.0, 12.32, 1.99], [3.23, 7.64, 14.03], [5.87, 0.95, 12.71], [12.5, 7.23, 6.39], [3.98, 7.75, 7.5], [13.47, 4.69, 8.97], [2.49, 0.35, 1.21], [3.66, 13.74, 12.3], [10.09, 8.75, 7.07], [3.45, 6.23, 4.85], [1.3, 0.73, 12.06], [8.93, 3.65, 11.05], [10.33, 14.54, 0.19], [12.34, 1.73, 11.88], [7.3, 5.8, 6.59], [9.46, 10.25, 0.54], [4.97, 5.2, 8.38], [2.66, 1.7, 3.78], [13.7, 11.03, 12.4], [5.71, 9.91, 13.39], [0.56, 5.56, 6.78], [3.42, 11.5, 14.09], [10.42, 2.05, 8.38], [14.36, 2.0, 0.84], [11.29, 11.17, 8.15], [3.7, 13.39, 5.22], [4.62, 9.1, 10.67], [14.58, 1.33, 4.82], [14.48, 7.09, 11.94], [3.1, 14.43, 7.96], [14.38, 9.18, 0.89], [0.75, 10.44, 7.81], [7.82, 11.09, 4.34], [12.39, 13.92, 10.27], [2.23, 2.35, 9.63], [6.35, 1.63, 2.14], [4.31, 2.44, 0.24], [10.64, 2.06, 2.18], [0.89, 5.94, 14.43], [5.76, 0.95, 8.34], [6.37, 13.16, 9.94], [1.95, 5.22, 10.85], [8.0, 11.66, 12.99], [13.83, 5.17, 2.87], [8.17, 7.13, 13.61], [0.02, 13.17, 7.03], [8.34, 2.25, 5.01], [2.97, 9.63, 3.05], [10.03, 7.41, 11.37], [7.19, 9.21, 9.16], [11.63, 6.92, 3.59], [12.49, 11.82, 5.63], [12.25, 3.98, 0.72], [4.53, 6.34, 11.75], [9.05, 13.36, 6.86], [8.12, 5.59, 2.63], [7.02, 4.48, 13.13]], "Se": [[13.31, 10.0, 9.36], [8.2, 3.04, 7.49], [11.32, 5.08, 7.59], [11.03, 4.94, 11.7], [1.45, 9.1, 12.03], [9.8, 1.39, 12.3], [1.58, 7.17, 8.58], [14.14, 9.77, 5.59], [1.47, 7.73, 4.06], [6.76, 11.64, 7.88], [0.33, 13.34, 10.72], [13.34, 0.43, 2.7], [14.24, 11.71, 0.33], [1.47, 3.79, 13.1], [9.09, 13.22, 3.51], [4.86, 6.25, 1.08], [13.31, 3.63, 4.91], [4.89, 2.41, 10.61], [7.24, 10.24, 1.95], [6.61, 8.26, 6.23], [11.41, 12.37, 12.14], [9.95, 6.45, 0.76], [13.19, 0.24, 13.89], [8.87, 10.16, 10.92], [6.89, 14.51, 5.86], [9.21, 14.47, 9.24], [1.19, 12.99, 4.66], [9.95, 9.58, 4.61], [12.68, 9.28, 2.78], [9.85, 4.68, 4.34]], "Te": [[4.26, 10.61, 5.41], [4.37, 12.83, 1.8], [2.92, 3.73, 6.94], [11.01, 0.75, 5.92], [7.94, 6.32, 9.67], [2.68, 4.16, 2.5], [14.08, 2.0, 8.46], [7.42, 14.06, 0.43], [5.98, 3.87, 4.46], [12.31, 8.67, 13.52]]}}, "density": {"method": "The volume that VASP's r²SCAN+rVV10 gave after the learned potential's quench.", "known_error": "It was about 4% under the measured density in 32 chalcogenide glasses and films.", "g_per_cm3": 5.82}, "thermal_conductivity": {"method": "Calculated by the harmonic theory of Allen and Feldman, in r²SCAN+rVV10 without spin, by our plane-wave PAW DFT code. That relaxed the cell's atoms again at its volume, to 0.003 eV/Å, and found its force constants by perturbation theory, at 300 eV and Γ. They were interpolated to 4×4×4 wavevectors. The long-ranged forces of the Born charges are left out in this cell, where the filled and empty levels at that k-point, which may be a defect's, lie within 0.5 eV, and the levels there are smeared by 0.05 eV. A mode's diffusivity sums its couplings to the others by the heat flux, and we gave that sum's delta function a Gaussian's standard deviation of 0.31 meV, which is four spacings of the lower half of the modes. The modes have Bose–Einstein statistics, and the structure is frozen at every temperature. Anharmonicity, the long free paths of sound waves, any electrons' heat and a film's interfaces are left out.", "known_error": "It usually reads low, and it failed its check on changes. For about 35 chalcogenide glasses and films at room temperature, it gave a median of about 0.75 of the measured value, and 0.6 to 1.15 for eight in ten. Most bulk selenides read about 0.7, as did Ge₂Sb₂Te₅, the best-measured film, while one laboratory's films and two Te-rich glasses mostly read high. It followed the changes among bulk Ge–Ga–Se glasses, but among like tellurides it did worse than assuming none. Other temperatures are unchecked, and many such glasses soften or crystallise below 600 K.", "cautions": ["Some of these results are doubtful; see the notes after them."], "at_300_k_w_per_m_k": 0.172, "along_x_y_and_z_at_300_k_w_per_m_k": [0.157, 0.189, 0.171], "by_temperature_w_per_m_k": {"100 K": 0.161, "150 K": 0.168, "200 K": 0.17, "250 K": 0.172, "300 K": 0.172, "400 K": 0.173, "500 K": 0.173, "600 K": 0.173}, "notes_on_the_results": {"cautions": ["In this cell, some interpolated modes away from Γ are imaginary, and are left out."]}}, "notes_on_the_results": {"remarks": ["3 of the 6 melts showed Bragg peaks at first, and ended amorphous only when cooled again, faster.", "One melt gave no relaxation. The relaxation stalled."]}, "run_times": ["r²SCAN+rVV10 relaxation, perturbation theory and Allen–Feldman sums in our DFT code (100 atoms): 1,093 s on 16 vCPUs (AMD EPYC)."]}